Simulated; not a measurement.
{"formula": "BaGeSiS4", "space_group": "P2_1/m", "property": "refractive index and optical absorption", "method": {"name": "r²SCAN+rVV10 by independent particles, moved to HSE06's gap, without excitons, local fields, phonons or spin–orbit coupling", "program": "dft", "known_error": "In our tests on 54 crystals with direct gaps over 1.2 eV, it missed the refractive index measured below the gap by 3% on average, while Abbe numbers were about a quarter too high, and absorption near the edge was often only half the measured."}, "notes": ["The onsets share the error of HSE06's gap. In our tests on 150 semiconductors to which it gave 1 to 4 eV, HSE06 missed the measured gap by 0.3 eV on average, and was up to about 1 eV too narrow in ionic ones.", "Coordinates of k are in the reciprocal axes of the conventional cell.", "The remaining notes are on the crystal's structure and ground state.", "The gap in r²SCAN+rVV10 is typically 20 to 30% too narrow, by our tests."], "values": {"refractive_index_at_long_wavelengths": 2.3, "electronic_permittivity": 5.29, "refractive_index_at_589_nm": 2.41, "refractive_index_at_589_nm_by_polarisation": {"at 17° from a": 2.36, "at 35° from c": 2.43, "along b": 2.43}, "birefringence_at_long_wavelengths": 0.063, "birefringence_at_589_nm": 0.073, "abbe_number": 16, "onset_of_direct_absorption_at_1_per_μm_eV": 3.65, "onset_above_band_gap_eV": 0.25, "onset_of_direct_absorption_at_10_per_μm_eV": 4.03, "direct_absorption_at_589_nm_per_μm": 0, "efficiency_of_an_ideal_solar_cell_0.5_μm_thick_by_direct_absorption_percent": 0.8}, "structure": {"cell": {"a": 7.4, "b": 6.544, "c": 7.726, "beta": 108.05}, "sites": [["Ba", "2e", 0.0119, 0.25, 0.2468], ["Ge", "2e", 0.4877, 0.25, 0.2361], ["Si", "2e", 0.3089, 0.25, 0.7722], ["S", "2e", 0.0718, 0.25, 0.8645], ["S", "2e", 0.585, 0.25, 0.9694], ["S", "4f", 0.2857, 0.5049, 0.5933]], "relaxed_in": "r²SCAN+rVV10", "starting_structure": "a calculated one from the Alexandria database"}, "ground_state": {"method": "r²SCAN+rVV10", "program": "dft", "energy_above_hull_meV_per_atom": 30, "magnetic_order": "none"}, "notes_on_the_results": {"notes": ["Every transition is moved up by 0.63 eV, which makes the least direct gap 3.41 eV, as in HSE06. That is also its band gap, to within 0.02 eV.", "The transition across r²SCAN+rVV10's least direct gap, at a point near k = (0.28, 0, −0.28), is weak: its Kane energy 2|p|²/m is 0.04 eV, as a mean over polarisations. The first transition at that point whose mean Kane energy is 1 eV or more lies 1.33 eV higher.", "Some polarisation reaches 1 per μm at 3.59 eV, and at 3.80 eV all of them do, a spread of 0.21 eV.", "Up to 10 eV, the mean ε₂, smoothed, has peaks of 6.7 at 5.3 eV and 8.7 at 6.4 eV."]}, "run_times": {"this_property": ["HSE06 single point with band energies (14 atoms, 24 k-points, bands at 4 k-points): 62 s on 16 vCPUs (AMD EPYC).", "r²SCAN+rVV10 single point with independent-particle optics, 2 runs (14 atoms, 60 k-points): 26 s (1 k-point for the optics, 39 empty bands) and 9.5 min (75 empty bands) on 4 vCPUs (AMD EPYC).", "Together these used 56 vCPU-minutes."]}}